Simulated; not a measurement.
{"formula": "TiO2", "space_group": "Pnma", "property": "Bader charges", "method": {"name": "r²SCAN, with Bader's analysis of the density", "program": "our DFT code", "known_error": "In our tests on over 100 crystals, our DFT code's and VASP's mean charges of an element differed by 0.01 e in the median, and by about 0.3 e at most, in perchlorates, where our DFT code's match a calculation with all the electrons."}, "notes": ["Sites are numbered by element in the order of the structure's list, and are given only where an element's atoms differ by 0.05 e or more.", "A Bader charge is not an oxidation state: in a salt it's usually smaller, and in an alloy it also counts how the atoms share the space.", "Our own script averages the atoms' charges, and gives any maximum of the density on a bond between two like atoms of a non-metal or metalloid to those atoms.", "The remaining notes are on the crystal's structure and ground state.", "A real form can lie above another if it is made at high pressure or temperature. DFT can also misrank two forms, as r²SCAN puts rutile above anatase, and hcp Co above bcc.", "The gap in r²SCAN is typically 20 to 30% too narrow, by our tests."], "structure": {"cell": {"a": 9.402, "b": 2.959, "c": 4.887}, "sites": [["Ti", "4c", 0.1365, 0.25, 0.0867], ["O", "4c", 0.2648, 0.25, 0.3785], ["O", "4c", 0.4736, 0.25, 0.7075]], "relaxed_in": "r²SCAN", "starting_structure": "a measured one from the Crystallography Open Database"}, "values": {"mean_charges_e": {"Ti": 2.35, "O": -1.17}, "charges_of_unlike_sites_e": {"O1": -1.2, "O2": -1.15}, "mean_basin_volumes_Å3": {"Ti": 6.9, "O": 13.5}}, "ground_state": {"method": "r²SCAN", "program": "our DFT code", "energy_above_hull_meV_per_atom": 57, "magnetic_order": "none"}, "notes_on_the_results": {"notes": ["The remaining notes are on the crystal's structure and ground state.", "The crystal lies 57 meV per atom above another structure of this formula, a measured one (COD 7206075) in space group I4_1/amd."]}, "run_times": {"this_property": ["Our DFT code, r²SCAN single point with Bader charges (12 atoms, 270 k-points): 16 s on 4 vCPUs (AMD EPYC)."]}}